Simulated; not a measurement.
{"fragment": "SiH3Br", "formula": "SiH3Br", "face": "Mo₅Si₃(110)", "about": "Part of a network of reactions for the thermal atomic layer deposition of Mo5Si3 on itself. The slab was cut from the crystal at rev-vdW-DF2's lattice (a = 9.661, c = 4.905 Å), and is 6.8 Å thick, with its lowest 39% of atoms held and Si outermost. In rev-vdW-DF2 it had the lowest surface energy of 18 endings of 3 low-index faces that aren't polar, each in its smallest cell, at chemical potentials midway between those of the film's equilibria with its two neighbouring solids. In rev-vdW-DF2's tests of this slab with Cl, CO and an adatom, a finer k-mesh than the energies' moved an energy of adsorption by up to 0.01 eV (0.7%), a wider cell (where the site was the same) by 0.010 eV (0.5%), and more held layers by 0.11 eV (5.8%), where the percentages are of those energies' mean size.", "method": "Plane-wave PAW DFT. rev-vdW-DF2 made the structures and vibrations, from starts that learned potentials proposed, and r²SCAN+rVV10, optB88-vdW and RPBE are single points on those structures. optB88-vdW is close kin to rev-vdW-DF2, so their agreement shows little, and RPBE has no dispersion, so it binds large fragments too weakly. A star marks what is adsorbed. Each fragment is alone in its cell on a clean face, where a film that grows is crowded and rough. Energies are electronic, with no zero-point energy unless they say so. The slab is Mo30Si24, with its lowest 21 atoms held, in a cell of 1.01 nm² by 22.5 Å, with a dipole correction. Its k-mesh is 2×2 shifted for structures and 3×3 for energies, which are extrapolated from a Gaussian smearing of 0.2 eV. Each energy had a search for lower electronic states. rev-vdW-DF2's also tested for a magnet, and the other methods have spin only where it found one. Free molecules and solids were relaxed in rev-vdW-DF2 too, in cells and meshes of their own, and each method has one cutoff for them and the slab. Atoms count as bonded within 1.22 times the sum of their covalent radii plus 0.1 Å, and hollows of different stacking aren't told apart. Wavenumbers are with the slab held still, so by the reduced mass the stretch of a bond to one of its atoms is too low, by up to about half where that atom is much the lighter.", "search": "The learned potential PET-MAD relaxed 40 starts, which were made by bringing the free molecule down onto the face, and as that could put its centre on the slab, 24 more that were docked. It then tried 16 changes to the lowest. Another learned potential relaxed 96 more starts. DFT relaxed 3 of the proposed structures.", "known_errors": ["Against 9 binding energies of H, O and small molecules on Ru, Rh and Ir, derived from measurements, the mean absolute error was 0.33 eV (29% of the mean size) in rev-vdW-DF2, 0.49 (43%) in r²SCAN+rVV10, 0.33 (29%) in optB88-vdW and 0.29 (25%) in RPBE. In rev-vdW-DF2, all of them were too strong. RPBE's error is mostly that of NH₃ and two alkanes, which it binds too weakly or not at all. In rev-vdW-DF2, 7 differences between them of over 0.2 eV (0.61 on average) were 25% off, and 100% had the right sign. So rev-vdW-DF2 missed our pass mark (0.2 eV and 25%, with differences under 50% off and 85% right in sign). Trends between faces are barely tested. No measured case had a halogen, a precursor or a large ligand, or was on Mo or a compound.", "A random 75 early fragments were searched again, about three times as hard and from another seed. In rev-vdW-DF2 that found a state over 0.1 eV lower (3% of a mean formation energy) in 6 of them, by at most 0.8 eV. The larger ones among them had had about 50 to 65 starts on PET-MAD, where later ones have 112."], "first_starts_that_became_something_else_on_PET-MAD": {"SiH2Br* + H*": 11}, "adsorption_energy_eV": {"reaction": "SiH3Br(g) → SiH3Br*", "rev-vdW-DF2": -1.35, "r²SCAN+rVV10": -1.48, "optB88-vdW": -1.24, "RPBE": -0.55, "range": "0.93 eV, 81% of their mean size (0.24 eV without RPBE)", "signs": "agree"}, "formation_energy_eV": {"reaction": "SiH4(g) + HBr(g) → SiH3Br* + H2(g)", "rev-vdW-DF2": -2.08, "r²SCAN+rVV10": -2.25, "optB88-vdW": -2.0, "RPBE": -1.23, "range": "1.02 eV, 54% of their mean size (0.25 eV without RPBE)", "signs": "agree"}, "desorption": {"about": "Whole, by detailed balance with an ideal gas, assuming that every collision sticks with no barrier, on 15 sites a nm². It may react sooner. The adsorbate's atoms vibrate harmonically on a rigid slab, with imaginary modes and those under 50 cm⁻¹ raised to that, which understates the entropy of what is loosely bound.", "°C": [200, 300, 400], "rev-vdW-DF2_zero_point_change_on_adsorbing_eV": -0.01, "free_energy_of_adsorption_at_10_Pa_eV": {"rev-vdW-DF2": [-0.13, 0.13, 0.38], "r²SCAN+rVV10": [-0.25, 0.0, 0.25], "optB88-vdW": [-0.01, 0.24, 0.49], "RPBE": [0.67, 0.92, 1.17]}, "log10_rate_constant_per_s": {"rev-vdW-DF2": [2.5, 5.0, 6.6], "r²SCAN+rVV10": [1.2, 3.8, 5.7], "optB88-vdW": [3.7, 5.9, 7.5], "RPBE": [11.0, 11.9, 12.6], "range": [9.8, 8.1, 6.9], "range_without_RPBE": [2.5, 2.1, 1.8]}}, "in_rev-vdW-DF2": {"bonded": "Si to 2 Mo; H to 1 Mo (×2)", "bonds_to_the_slab_Å": {"Si1–Mo(s)": [2.53, 2.55], "H3–Mo(s)": [1.8], "H4–Mo(s)": [1.79]}, "own_bonds_Å": {"Si1–H2": 1.49, "Si1–H3": 1.7, "Si1–H4": 1.73, "Si1–Br5": 2.27}, "bader_charge_e": -0.4, "bader_charges_e": {"Si1": 1.83, "H2": -0.63, "H3": -0.49, "H4": -0.45, "Br5": -0.66}, "work_function_eV": {"clean": 4.92, "with_it": 5.0}, "d_band_centre_of_the_bonded_atoms_when_clean_eV": -0.32, "largest_move_of_a_slab_atom_Å": 0.22, "wavenumbers_cm-1": "30 34 95 143 268 386 447 486 657 750 944 1114 1571 1604 2139", "poses_and_their_eV_above_it_on_the_structures_mesh": [["Si to 2 Mo; H to 1 Mo (×2)", 0.0], ["Si to 1 Mo and 1 Si; H to 1 Mo; Br to 1 Mo", 0.43]], "structure_Å": "Si1 0.00 0.00 1.29; H2 -0.68 0.94 2.24; H3 -1.43 -0.83 0.91; H4 1.51 0.72 0.88; Br5 1.07 -1.44 2.68; Mo(s) 1.01 0.96 -0.81; Mo(s) -0.97 -1.06 -0.81"}, "run_times": ["a search for a fragment's poses with the learned potential PET-MAD (59 atoms): 177 s on 16 vCPUs (AMD EPYC).", "relaxations with a learned potential, and not DFT (59 atoms): 10 s on one shared H100.", "rev-vdW-DF2 relaxation of a slab, 4 runs (54 to 59 atoms): 20 to 57 s each on 16 vCPUs (AMD EPYC, Intel Xeon).", "rev-vdW-DF2 single point on a slab, with a search for lower electronic states, 3 runs (54 to 59 atoms): 14 to 195 s each on 16 vCPUs (AMD EPYC, Intel Xeon).", "r²SCAN+rVV10 single point on a slab, with a search for lower electronic states, 2 runs (54 to 59 atoms): 105 to 154 s each on 16 vCPUs (Intel Xeon).", "optB88-vdW single point on a slab, with a search for lower electronic states, 2 runs (54 to 59 atoms): 19 to 33 s each on 16 vCPUs (AMD EPYC).", "RPBE single point on a slab, with a search for lower electronic states, 2 runs (54 to 59 atoms): 16 to 26 s each on 16 vCPUs (AMD EPYC, Intel Xeon).", "rev-vdW-DF2 force constants of an adsorbate by finite differences in the DFT code (59 atoms): 587 s on 16 vCPUs (Intel Xeon)."]}